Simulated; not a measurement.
{"formula": "LaSe3", "space_group": "Cmcm", "property": "relaxed structure and formation energy", "method": {"name": "r²SCAN+rVV10", "program": "dft", "known_error": "On layered crystals in our tests, it missed measured formation enthalpies by 0.08 eV per atom and volumes by 1.9% on average. Its competing phases and elements may have used any of our builds. Put on one zero, their energies agreed within 0.13 meV per atom in nine of ten, but about one magnetic run in fifty ended in another state."}, "notes": ["The hull is built from a list of measured and predicted phases of these elements, in the same method. Most of those were relaxed by a learned potential and then loosely by DFT, which in a few left the potential's cell as it was.", "The states at the Fermi level are averaged over about 0.1 eV.", "A label such as Se1 counts that element's sites, in the structure's order.", "The formation energy is relative to double hcp La and trigonal Se."], "caution": "Some of these results are doubtful; see the notes after them.", "structure": {"cell": {"a": 4.017, "b": 25.146, "c": 4.028}, "sites": [["La", "4c", 0, 0.1688, 0.25], ["Se", "4c", 0, 0.2954, 0.25], ["Se", "4c", 0, 0.5699, 0.25], ["Se", "4c", 0, 0.9302, 0.25]], "relaxed_in": "r²SCAN+rVV10", "before_relaxation": {"source": "a calculated one from the Alexandria database", "space_group": "Cmcm", "cell": {"a": 4.048, "b": 26.679, "c": 4.048}, "sites": [["La", "4c", 0, 0.1732, 0.25], ["Se", "4c", 0, 0.2932, 0.25], ["Se", "4c", 0, 0.5797, 0.25], ["Se", "4c", 0, 0.9203, 0.25]]}}, "values": {"formation_energy_eV_per_atom": -1.448, "energy_above_hull_meV_per_atom": 85, "cohesive_energy_eV_per_atom": 4.53, "band_gap_eV": 0.0, "states_at_fermi_level_per_eV_per_atom": 0.18, "unenhanced_sommerfeld_coefficient_mJ_per_K2_per_mol_of_atoms": 0.42, "density_g_per_cm3": 6.14, "volume_Å3_per_atom": 25.43, "magnetic_order": "none", "dimensions_of_bonding": 2, "is_polar": false, "nearest_neighbours_Å": {"Se–Se": 2.84, "La–Se": 2.98}, "neighbours": {"La": "9 Se (4 at 2.98, 1 at 3.19 and 4 at 3.20 Å)", "Se1": "5 La (4 at 2.98 and 1 at 3.19 Å)", "Se2": "4 Se at 2.84 Å and 2 La at 3.20 Å", "Se3": "4 Se at 2.84 Å and 2 La at 3.20 Å"}, "lowest_mixture_of_other_formulas": [{"formula": "LaSe2", "space_group": "P2_1/c", "share_of_atoms": 0.75, "formation_energy_eV_per_atom": -2.043, "structure_is_from": "the Materials Project"}, {"formula": "Se", "share_of_atoms": 0.25}], "energy_above_that_mixture_meV_per_atom": 85}, "notes_on_the_results": {"notes": ["DFT reaches this structure both by itself and after a learned potential has taken the relaxation's first steps. No distortion of lower symmetry was looked for, except any that an order of spins or orbitals brings, so the crystal may be unstable against one.", "Through its 9 Se, La shares faces with 4 La, edges with 4 La, and corners with 4 La.", "The strongest bonds, judged by their lengths, form layers, and the shortest contact between those is Se–Se at 4.05 Å.", "Learned potentials relaxed some other structures of this formula and put them higher, and DFT didn't calculate them, so one may still be lower.", "No lower state came from starting with parallel spins."]}, "run_times": {"relaxation_and_ground_state": ["The learned potential PET-MAD, first guess at the structure, which DFT may not use (8 atoms): 14 s on 4 vCPUs (AMD EPYC).", "r²SCAN+rVV10 single point, 5 runs (8 atoms): from 13 s (42 k-points, spin-polarised) to 20 s (144 k-points, spin-polarised, light settings) on 4 vCPUs (AMD EPYC), summing to 85 s.", "r²SCAN+rVV10 relaxation, 4 runs (8 atoms): from 9 s (100 k-points, 7 steps) to 18 s (243 k-points, 8 steps) on 16 vCPUs (AMD EPYC), summing to 51 s.", "r²SCAN+rVV10 single point with band energies (8 atoms, 240 k-points, bands at 204 k-points): 11 s on 16 vCPUs (AMD EPYC).", "Together these used 23 vCPU-minutes."]}}